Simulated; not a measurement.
{"formula": "Ag", "space_group": "Fm-3m", "property": "relaxed structure and formation energy", "method": {"name": "r²SCAN", "program": "dft", "known_error": "On elements in our tests, it missed measured volumes by 1.5% on average. Its competing phases and elements may have used any of our builds. Put on one zero, their energies agreed within 0.13 meV per atom in nine of ten, but about one magnetic run in fifty ended in another state."}, "notes": ["A learned potential took the relaxation's first steps, and DFT finished it. No distortion of lower symmetry was looked for, except any that an order of spins or orbitals brings, so the crystal may be unstable against one.", "The hull is built from a list of measured and predicted phases of these elements, in the same method. Most of those were relaxed by a learned potential and then loosely by DFT, which in a few left the potential's cell as it was.", "In our tests the cohesive energies of 22 transition metals missed by 0.4 eV per atom on average, and a compound carries its elements' errors in proportion.", "The states at the Fermi level are averaged over about 0.1 eV.", "The formation energy is relative to fcc Ag."], "values": {"formation_energy_eV_per_atom": 0.0, "energy_above_hull_meV_per_atom": 0, "cohesive_energy_eV_per_atom": 2.87, "band_gap_eV": 0.0, "states_at_fermi_level_per_eV_per_atom": 0.26, "unenhanced_sommerfeld_coefficient_mJ_per_K2_per_mol_of_atoms": 0.61, "density_g_per_cm3": 10.36, "volume_Å3_per_atom": 17.3, "magnetic_order": "none", "dimensions_of_bonding": 3, "is_polar": false, "nearest_neighbours_Å": {"Ag–Ag": 2.9}, "neighbours": {"Ag": "12 Ag at 2.90 Å [cuboctahedron]"}}, "measured": ["Measured at 293 K: a = 4.086 Å (Suh et al., Journal of Materials Science, 1988; COD 9013045). The relaxed volume is 1.4% larger.", "The measured cohesive energy is 2.96 eV per atom, with the zero-point energy taken out (quoted by Jana and Śmiga, arXiv:2611.38481, 2026).", "The measured positron lifetime in the perfect crystal is 131 ps (quoted by Zhang et al., arXiv:1505.00340, 2015).", "The measured bulk modulus is 104 GPa, at 300 K, by ultrasonic pulse-echo, on a single crystal (Chang and Himmel, UCRL-16697, 1966).", "The measured isotropic shear modulus is 29.5 GPa, as a Voigt–Reuss–Hill average, from single-crystal elastic constants (assessed by Chen and Sundman, Acta Materialia, 2001).", "The measured isotropic Young's modulus is 82.5 GPa, at 293 K (assessed by Smith and Fickett, Journal of Research of the National Institute of Standards and Technology, 1995).", "The measured isotropic Poisson's ratio is 0.369, from single-crystal elastic constants (assessed by Chen and Sundman, Acta Materialia, 2001).", "The measured longitudinal speed of sound is 3.71 km/s (quoted by Marsh, LASL Shock Hugoniot Data, 1980).", "The measured transverse speed of sound is 1.66 km/s (quoted by Marsh, LASL Shock Hugoniot Data, 1980).", "The measured Debye temperature is 227 K, from the heat capacity (quoted by Smith and Fickett, Journal of Research of the National Institute of Standards and Technology, 1995).", "The measured melting point is 1234 K (quoted by Naplekov and Yanovsky, arXiv:2508.06308, 2025).", "The measured heat capacity is 25.35 J/(K·mol of atoms), at 298.2 K (quoted by Smith and Fickett, Journal of Research of the National Institute of Standards and Technology, 1995).", "The measured standard entropy is 42.56 J/(K·mol of atoms), at 298.2 K (quoted by Smith and Fickett, Journal of Research of the National Institute of Standards and Technology, 1995).", "The measured linear thermal expansion is 19.2 × 10⁻⁶/K, at 293 K, from a compilation of the literature (assessed by Corruccini and Gniewek, NBS Monograph 29, 1961).", "The measured Grüneisen parameter is 2.34, at about 298 K, from expansion, elasticity and heat capacity (assessed by Hofmeister, Materials, 2021).", "The measured plasma energy is 9.01 eV, from infrared optical properties (assessed by Ordal et al., Applied Optics, 1985).", "The measured Sommerfeld coefficient is 0.64 mJ/K² per mole of formula units, below 3 K, from the heat capacity (quoted by Borchert et al., Inorganic Chemistry, 2026).", "The measured work function is 4.27 eV, by ultraviolet photoelectron spectroscopy, on a polycrystalline foil (Wei et al., arXiv:1105.2853, 2011).", "The measured work function is 4.38 eV, on the (100) face, from the secondary-electron cut-off, on a single crystal (Krajňák et al., arXiv:2312.08233, 2023).", "The measured work function is 4.1 ± 0.15 eV, on the (110) face (quoted by Patra et al., arXiv:1702.08515, 2017).", "The measured work function is 4.48 eV, on the (111) face, from the secondary-electron cut-off, on a single crystal (Krajňák et al., arXiv:2312.08233, 2023).", "The measured change of volume on melting is 5.02%, from the melting curve's slope, on 99.95% pure silver (Garnier et al., arXiv:cond-mat/0403556, 2004).", "The measured elastic constants are C₁₁ = 124 GPa, C₁₂ = 94 GPa and C₄₄ = 46.4 GPa, at 300 K, by ultrasonic pulse-echo, on a single crystal (Chang and Himmel, UCRL-16697, 1966).", "A measured cohesive energy includes spin–orbit coupling, which usually lowers it, and which matters only with heavier elements. Zero-point motion, which a calculated one leaves out, lowers it too, unless that has been taken out.", "Measured: Sommerfeld coefficient 0.65 mJ/(K²·mol of atoms) (data above 1 K, low-temperature calorimetry).", "Measured: Sommerfeld coefficient 0.67 mJ/(K²·mol of atoms) (low-temperature calorimetry).", "Measured: band gap 0 eV (a metal, no gap).", "Measured: cohesive energy 3 eV per atom (fcc).", "Measured: cohesive energy 284.9 kJ/mol.", "Measured: cohesive energy 2.96 eV per atom (at 0 K).", "Measured: density 10.5 g/cm³ (cubic close-packed).", "Measured: density 10.5 g/cm³ (bulk).", "Measured: volume 16.87 Å³/atom (diffraction).", "Measured: volume 17.06 Å³/atom (diffraction)."], "structure": {"cell": {"a": 4.105}, "sites": [["Ag", "4a", 0, 0, 0]], "relaxed_in": "r²SCAN", "before_relaxation": {"source": "a calculated one from the Open Quantum Materials Database", "space_group": "R-3m", "cell": {"a": 3.01, "c": 6.593}, "sites": [["Ag", "3a", 0, 0, 0]]}}, "notes_on_the_results": {"notes": ["The crystal's relaxation began in space group R-3m with 1 atom in the primitive cell, and ended within 0.03 Å of the higher symmetry of space group Fm-3m.", "Another structure of this formula, one from the Materials Project in space group P6_3/mmc, lies 1 meV per atom above the crystal, which counts as a tie, and has nearly the same volume.", "The relaxed crystal is itself among the listed phases, one from the Materials Project, and the Materials Project or the COD lists a sample in its space group.", "No lower state came from starting with parallel spins."]}, "run_times": {"relaxation_and_ground_state": ["The learned potential PET-MAD, first guess at the structure, which DFT may not use (1 atom): 12 s on 4 vCPUs (Intel Xeon).", "r²SCAN single point, 3 runs (1 atom): from 4 s (8×8×8 k-mesh, spin-polarised) to 5 s (15×15×15 k-mesh, spin-polarised, light settings) on 4 vCPUs, summing to 13 s.", "r²SCAN relaxation, 2 runs (1 atom, 5 steps): 9 s (23×23×23 k-mesh) and 10 s (18×18×18 k-mesh) on 4 vCPUs (AMD EPYC).", "r²SCAN single point with band energies (1 atom, 14×14×14 k-mesh, bands at 376 k-points): 5 s on 4 vCPUs (AMD EPYC).", "Together these used 3.3 vCPU-minutes."]}}